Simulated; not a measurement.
{"formula": "RbSb2O4(PO4)", "space_group": "C2/c", "property": "effective masses", "method": {"name": "r²SCAN without spin–orbit coupling or phonons, as the bare bands' conductivity masses, averaged over each edge's carriers at 300 K", "program": "The DFT code and BoltzTraP2 26.3.1", "known_error": "We have no test on bands as narrow as its holes', whose masses depend strongly on the functional, and whose real carriers often hop as small polarons, while in our tests the electrons' masses of 12 semiconductors were 8% off HSE06's."}, "notes": ["A carrier's mass is the harmonic mean over directions.", "The distance to the next band is the least at one k-point, among the states within 0.1 eV of the edge.", "Values are capped at 50 mₑ. A heavier mass is only rough, and the interpolation's noise can make it far too light.", "Coordinates of k are in the reciprocal axes of the conventional cell.", "The remaining notes are on the crystal's structure and ground state.", "The gap in r²SCAN is typically 20 to 30% too narrow, by our tests."], "values": {"electron_mass_mₑ": 0.5, "electron_masses_by_direction_mₑ": {"along b": 0.41, "at 11° from the normal to the ab plane": 0.5, "at 11° from a": 0.65}, "electron_density_of_states_mass_mₑ": 0.5, "effective_density_of_conduction_states_at_300_K_per_cm3": 8.9e+18, "conduction_bottom_at": "Γ", "distance_to_the_next_conduction_band_eV": 0.51, "hole_mass_mₑ": 8.6, "hole_masses_by_direction_mₑ": {"along b": 5.8, "along c": 5.9, "normal to the bc plane": "over 50"}, "hole_density_of_states_mass_mₑ": 12, "effective_density_of_valence_states_at_300_K_per_cm3": 9.9e+20, "valence_top_at": "zone-boundary point k = (0.5, 0.5, 0)", "distance_to_the_next_valence_band_eV": 0.0}, "structure": {"cell": {"a": 12.537, "b": 7.14, "c": 15.101, "beta": 96.63}, "sites": [["Rb", "8f", 0.0314, 0.1187, 0.3895], ["Sb", "8f", 0.1772, 0.3697, 0.9368], ["Sb", "8f", 0.249, 0.3704, 0.2538], ["P", "8f", 0.0997, 0.3903, 0.6069], ["O", "8f", 0.0164, 0.3722, 0.9349], ["O", "8f", 0.1127, 0.447, 0.1742], ["O", "8f", 0.1274, 0.2022, 0.6537], ["O", "8f", 0.1636, 0.1849, 0.841], ["O", "8f", 0.1683, 0.1653, 0.026], ["O", "8f", 0.1705, 0.4209, 0.3557], ["O", "8f", 0.1712, 0.4224, 0.5322], ["O", "8f", 0.1862, 0.1197, 0.248]], "relaxed_in": "r²SCAN", "starting_structure": "a calculated one from the Materials Cloud three-dimensional crystals database, as copied in the data set Massive Atomic Diversity"}, "ground_state": {"method": "r²SCAN", "program": "dft", "energy_above_hull_meV_per_atom": 0, "magnetic_order": "none"}, "notes_on_the_results": {"notes": ["Holes, whose edge lies at the zone-boundary point k = (0.5, 0.5, 0): 5.75 mₑ along b, 5.90 along c and 150 normal to the bc plane, with a harmonic mean of 8.56. Their density-of-states mass, with all bands and valleys, is 11.6 mₑ. At the edge's own wavevector, the next band lies 0.02 eV lower. Among the states within 0.1 eV of the edge, that vertical distance falls to zero."]}, "run_times": {"this_property": ["r²SCAN single point with band energies, 6 runs (48 atoms, 16 k-points): from 11 s (bands at 5 k-points) to 3.0 min (bands at 320 k-points) on 16 vCPUs (AMD EPYC), summing to 7.4 min.", "BoltzTraP2, band interpolation and Boltzmann transport (48 atoms, 13 bands, 270 irreducible k-points): 24 s on 4 vCPUs (AMD EPYC).", "Together these used 2.0 vCPU-hours."]}}